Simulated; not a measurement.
{"formula": "MgZnSe2", "space_group": "Pmc2_1", "property": "spin–orbit splittings at the band edges", "method": {"name": "r²SCAN with spin–orbit coupling", "program": "dft", "known_error": "In our tests on 11 semiconductors with no atom heavier than tellurium, r²SCAN's split-off energies were typically 5% under the measured ones (in Carrier and Wei, arXiv:cond-mat/0403409), while its gaps are usually too narrow, and its spin splittings have had only one test against measurement (Sakano et al., arXiv:1205.3005)."}, "notes": ["The bands, and so the gap, were made self-consistent with spin–orbit coupling, with no atom moved.", "The remaining notes are on the crystal's structure and ground state.", "The gap in r²SCAN+rVV10 is typically 20 to 30% too narrow, by our tests."], "values": {"r²SCAN_gap_without_the_coupling_eV": 2.55, "r²SCAN_gap_with_the_coupling_eV": 2.43, "valence_top_at": "Γ", "conduction_bottom_at": "Γ", "valence_split_off_energy_eV": 0.37, "valence_spin_splitting_meV": 0, "valence_spin_splitting_coefficient_α_eV_Å": "under 0.05", "conduction_spin_splitting_meV": 0, "conduction_spin_splitting_coefficient_α_eV_Å": "under 0.05"}, "structure": {"cell": {"a": 4.081, "b": 7.11, "c": 6.685}, "sites": [["Mg", "2a", 0, 0.1706, 0], ["Zn", "2b", 0.5, 0.3363, 0.4994], ["Se", "2a", 0, 0.1738, 0.3841], ["Se", "2b", 0.5, 0.3436, 0.8662]], "relaxed_in": "r²SCAN+rVV10", "starting_structure": "a calculated one from the Alexandria database"}, "ground_state": {"method": "r²SCAN+rVV10", "program": "dft", "energy_above_hull_meV_per_atom": 27, "magnetic_order": "none"}, "notes_on_the_results": {"notes": ["Without the coupling, the valence edge at Γ has three levels within 38 meV. With it, the second pair of levels there lies 22 meV lower than the first, and the third 386 meV lower. That fits one threefold level which the crystal field has split, with a split-off energy of 374 meV, though the levels' orbitals weren't examined.", "Without the coupling, the conduction edge isn't a threefold level that lies clear of the other bands, so it gets no split-off energy.", "Spins at the valence edge: the band's two branches lie within 1 meV of each other. Near Γ they have no splitting that is linear in k, or one with a coefficient under 0.05 eV Å.", "Spins at the conduction edge: the band's two branches lie within 1 meV of each other. Near Γ they have no splitting that is linear in k, or one with a coefficient under 0.05 eV Å."]}, "run_times": {"this_property": ["r²SCAN single point, 2 runs (8 atoms): 7 s (54 k-points) and 10 s (192 k-points) on 4 vCPUs (AMD EPYC).", "r²SCAN single point with band energies, 2 runs (8 atoms, 54 k-points): 8 s (bands at 4 k-points) and 16 s (bands at 78 k-points) on 4 vCPUs (AMD EPYC).", "r²SCAN+SOC single point with band energies (8 atoms, 54 k-points, with a search for the band edges over many further k-points): 27 s on 16 vCPUs (AMD EPYC).", "Together these used 9.9 vCPU-minutes."]}}